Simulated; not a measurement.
{"formula": "Ca2CuO2Br", "space_group": "R-3m", "property": "spin–orbit splittings at the band edges", "method": {"name": "r²SCAN with spin–orbit coupling", "program": "dft", "known_error": "In our tests on 11 semiconductors with no atom heavier than tellurium, r²SCAN's split-off energies were typically 5% under the measured ones (in Carrier and Wei, arXiv:cond-mat/0403409), while its gaps are usually too narrow, and its spin splittings have had only one test against measurement (Sakano et al., arXiv:1205.3005)."}, "notes": ["The bands, and so the gap, were made self-consistent with spin–orbit coupling, with no atom moved.", "The crystal has an inversion, which with time reversal keeps every level twofold, so no band's spins are split.", "Coordinates of k are in the reciprocal axes of the conventional cell.", "The remaining notes are on the crystal's structure and ground state.", "r²SCAN binds monovalent Cu in oxides too weakly against divalent Cu and the metal, by about 0.1 eV for each Cu atom in our test against measurement. So it makes Cu₂O unstable against CuO and Cu, though the real one is stable.", "r²SCAN puts Cu's and Ag's filled d levels too high, so such a compound's gap is typically 0.8 to 1.5 eV too narrow, and can close."], "values": {"r²SCAN_gap_without_the_coupling_eV": 3.11, "r²SCAN_gap_with_the_coupling_eV": 3.08, "valence_top_at": "zone-boundary point k = (0.5, 0, 0.5)", "conduction_bottom_at": "zone-boundary point k = (0.5, 0, 0.5)", "valence_split_off_energy_eV": 0.18, "valence_spin_splitting_meV": 0, "valence_spin_splitting_coefficient_α_eV_Å": 0, "conduction_spin_splitting_meV": 0, "conduction_spin_splitting_coefficient_α_eV_Å": 0}, "structure": {"cell": {"a": 3.772, "c": 27.732}, "sites": [["Ca", "6c", 0, 0, 0.2463], ["Cu", "3a", 0, 0, 0], ["O", "6c", 0, 0, 0.065], ["Br", "3b", 0, 0, 0.5]], "relaxed_in": "r²SCAN", "starting_structure": "a calculated one, made by putting other elements into a structure from the Materials Project or the Crystallography Open Database and relaxing it with the learned potential PET-OMat"}, "ground_state": {"method": "r²SCAN", "program": "dft", "energy_above_hull_meV_per_atom": 18, "magnetic_order": "none"}, "notes_on_the_results": {"notes": ["Without the coupling, the valence edge at the zone-boundary point k = (0.5, 0, 0.5) has three levels within 237 meV. With it, the second pair of levels there lies 74 meV lower than the first, and the third 306 meV lower. That fits one threefold level which the crystal field has split, with a split-off energy of 180 meV, though the levels' orbitals weren't examined.", "Without the coupling, the conduction edge isn't a threefold level that lies clear of the other bands, so it gets no split-off energy."]}, "run_times": {"this_property": ["r²SCAN+SOC single point with band energies (6 atoms, 100 k-points, with a search for the band edges over many further k-points): 7 s on 16 vCPUs (Intel Xeon)."]}}